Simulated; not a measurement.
{"formula": "RbBa2Mg2F9", "space_group": "R3m", "property": "effective masses", "method": {"name": "r²SCAN without spin–orbit coupling or phonons, as the bare bands' conductivity masses, averaged over each edge's carriers at 300 K", "program": "The DFT code and BoltzTraP2 26.3.1", "known_error": "We have no test on bands as narrow as its holes', whose masses depend strongly on the functional, and whose real carriers often hop as small polarons, while in our tests the electrons' masses of 12 semiconductors were 8% off HSE06's."}, "notes": ["A carrier's mass is the harmonic mean over directions.", "The distance to the next band is the least at one k-point, among the states within 0.1 eV of the edge.", "The remaining notes are on the crystal's structure and ground state.", "The gap of a halide in r²SCAN is typically 25 to 35% too narrow, by our tests."], "values": {"electron_mass_mₑ": 0.5, "electron_masses_by_direction_mₑ": {"in the ab plane": 0.47, "along c": 0.55}, "electron_density_of_states_mass_mₑ": 0.49, "effective_density_of_conduction_states_at_300_K_per_cm3": 8.6e+18, "conduction_bottom_at": "Γ", "distance_to_the_next_conduction_band_eV": 0.41, "hole_mass_mₑ": 8.7, "hole_masses_by_direction_mₑ": {"in the ab plane": 8.3, "along c": 9.6}, "hole_density_of_states_mass_mₑ": 19, "effective_density_of_valence_states_at_300_K_per_cm3": 2.1e+21, "valence_top_at": "Γ", "distance_to_the_next_valence_band_eV": 0.0}, "structure": {"cell": {"a": 5.774, "c": 20.891}, "sites": [["Rb", "3a", 0, 0, 0], ["Ba", "3a", 0, 0, 0.2129], ["Ba", "3a", 0, 0, 0.4174], ["Mg", "3a", 0, 0, 0.6056], ["Mg", "3a", 0, 0, 0.8226], ["F", "9b", 0.1632, 0.8368, 0.5444], ["F", "9b", 0.164, 0.836, 0.3166], ["F", "9b", 0.1667, 0.8333, 0.7763]], "relaxed_in": "r²SCAN", "starting_structure": "a calculated one, made by putting other elements into a structure from the Materials Project or the Crystallography Open Database and relaxing it with the learned potential PET-OMat"}, "ground_state": {"method": "r²SCAN", "program": "dft", "energy_above_hull_meV_per_atom": 11, "magnetic_order": "none"}, "notes_on_the_results": {"notes": ["Two bands meet at the valence top, to within 5 meV."]}, "run_times": {"this_property": ["r²SCAN single point with band energies, 3 runs (14 atoms, 4×4×4 k-mesh): from 12 s (bands at 6 k-points) to 39 s (bands at 32 k-points) on 4 vCPUs (Intel Xeon), summing to 71 s.", "r²SCAN single point with band energies, 4 runs (14 atoms, 4×4×4 k-mesh): from 14 s (bands at 110 k-points) to 29 s (bands at 320 k-points) on 16 vCPUs (Intel Xeon), summing to 95 s.", "BoltzTraP2, band interpolation and Boltzmann transport (14 atoms, 12 bands, 318 irreducible k-points): 14 s on 4 vCPUs (AMD EPYC).", "Together these used 31 vCPU-minutes."]}}